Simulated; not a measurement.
{"formula": "FeNi2Ir3", "space_group": "C2/m", "property": "altermagnetism and spin splitting", "method": {"name": "r²SCAN", "program": "dft", "known_error": "Its classing of a given order agreed with a second analysis for all 137 antiferromagnets in our tests, so it is as sure as the calculated order and structure."}, "notes": ["The values leave out spin–orbit coupling.", "The remaining notes are on the crystal's structure and ground state.", "r²SCAN puts the magnetic metals Cr, Fe and Co too low in energy beside many of their compounds, so one that has been made can seem unstable, most of all where that element is among its competing phases.", "r²SCAN can give a metal moments that are too large, or that the real one lacks, and can choose the wrong order."], "structure": {"cell": {"a": 11.356, "b": 2.67, "c": 5.188, "beta": 100.8}, "sites": [["Fe", "2a", 0, 0, 0], ["Ni", "4i", 0.3348, 0, 0.6662], ["Ir", "2c", 0, 0, 0.5], ["Ir", "4i", 0.3319, 0, 0.1664]], "relaxed_in": "r²SCAN", "starting_structure": "a calculated one from the Alexandria database"}, "values": {"is_altermagnet": false, "largest_spin_moment_within_a_sphere_μB": 3.19}, "ground_state": {"method": "r²SCAN", "program": "dft", "energy_above_hull_meV_per_atom": 39, "magnetic_order": "antiferromagnetic"}, "notes_on_the_results": {"notes": ["In the calculated order, spins are parallel out to 2.69 Å, and opposed in all of the Ni–Ni pairs at 4.41 Å and in all of the Fe–Ni pairs at 4.44 Å. The real crystal's pattern can be another.", "It isn't an altermagnet, since a translation takes one spin's atoms to the other's, which makes the two spins' bands the same at every k-point. None of the orders that were searched is one."]}}